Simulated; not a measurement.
{"formula": "MgMnS2", "space_group": "R3m", "property": "electric field gradients and quadrupole couplings", "method": {"name": "r²SCAN", "program": "dft", "known_error": "In our tests on 74 crystals, none a known magnet or with a U, 83 quadrupole couplings lay typically 10% from the measured ones, but small ones can be far off, and in four salts with nearly degenerate d orbitals Fe's Mössbauer splittings were mostly 1.6 to 3 times too large."}, "notes": ["The gradients are for atoms at rest. Vzz is the tensor's principal value of largest size. A coupling is the size of eQVzz/h, for the isotope's tabulated quadrupole moment Q (Stone, IAEA, INDC(NDS)-0833, 2021). A site's number counts its element's sites in the structure's order.", "The gradients are those of the magnetic state, whose order, uneven filling of the orbitals or slight distortion can give a site a gradient or an asymmetry that the structure's symmetry forbids. Where it makes a site's atoms differ, the largest is given. An NQR line leaves out the hyperfine field of that order, which would split it.", "The remaining notes are on the crystal's structure and ground state.", "r²SCAN can choose the wrong magnetic order, or give one to a crystal that really has none."], "caution": "The crystal's structure or ground state is in some doubt; see the notes after the results.", "structure": {"cell": {"a": 3.968, "c": 19.458}, "sites": [["Mg", "3a", 0, 0, 0], ["Mn", "3a", 0, 0, 0.5], ["S", "3a", 0, 0, 0.3757], ["S", "3a", 0, 0, 0.8737]], "relaxed_in": "r²SCAN", "starting_structure": "a calculated one from the Alexandria database"}, "values": {"sites": {"Mg": {"Vzz_1e21_V_per_m2": 0.159, "asymmetry": 0.16, "isotope": "25Mg", "quadrupole_coupling_size_MHz": 0.766, "highest_NQR_line_MHz": 0.229}, "Mn": {"Vzz_1e21_V_per_m2": -0.42, "asymmetry": 0.77, "Vzz_axis": "at 22° to its shortest bond (to S)", "isotope": "55Mn", "quadrupole_coupling_size_MHz": 3.35, "highest_NQR_line_MHz": 0.92}, "S1": {"Vzz_1e21_V_per_m2": 1.29, "asymmetry": 0.09, "isotope": "33S", "quadrupole_coupling_size_MHz": 2.16, "highest_NQR_line_MHz": 1.08}, "S2": {"Vzz_1e21_V_per_m2": -1.28, "asymmetry": 0.1, "isotope": "33S", "quadrupole_coupling_size_MHz": 2.15, "highest_NQR_line_MHz": 1.08}}}, "ground_state": {"method": "r²SCAN", "program": "dft", "energy_above_hull_meV_per_atom": 27, "magnetic_order": "antiferromagnetic"}, "notes_on_the_results": {"notes": ["By Löwdin's projections, Mn's d orbitals hold 5.35 electrons, and dxy + dx²−y² − (dxz + dyz)/2 − dz² is −0.01, with z along the axis of Vzz. These counts move charge from anions to cations, so they compare only between sites with like neighbours, and to about 0.03 electron. A positive imbalance makes Vzz more positive, but uneven p orbitals, which aren't counted, often outweigh it.", "The remaining notes are on the crystal's structure and ground state.", "A non-collinear magnetic order, of which none was calculated, is likely to be lower.", "In its magnetic order, a distortion shifts atoms by up to 0.02 Å, which is averaged out in the structure that is given.", "Without a U, the gap in r²SCAN of a compound with moments on an open d shell can be several times too narrow."]}, "run_times": {"this_property": ["r²SCAN single point with electric field gradients (16 atoms, 128 k-points, spin-polarised): 23 s on 16 vCPUs (AMD EPYC).", "r²SCAN single point (16 atoms, 128 k-points, spin-polarised): 32 s on 16 vCPUs (AMD EPYC).", "Together these used 15 vCPU-minutes."]}}